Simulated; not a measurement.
{"formula": "YCuAu", "space_group": "P-6m2", "property": "optical response and colour of a metal", "method": {"name": "r²SCAN", "program": "dft", "known_error": "In our tests on 21 metals, its reflectance near 633 nm missed the measured one by 4 percentage points in the median, but by 19 to 28 in copper, TiN and AuAl₂, and in an earlier test by 38 in VN."}, "notes": ["The spectrum is that of independent particles, without local fields or spin–orbit coupling. The free electrons' damping isn't calculated, but taken as 0.1 eV. The transitions between bands are smeared by 0.1 eV, and their lifetimes, which would smooth peaks and dips, are left out.", "A reflectance is a flat surface's at normal incidence, and the colour is that of its mirror reflection in daylight. They and ε are means over polarisations. The film is free-standing and has that mean ε, and the sunlight is AM1.5G. The sphere is far smaller than the wavelength, and a value for a range is a mean over photon energy. The dip is the lowest clear local minimum from 390 to 750 nm, and its place is only rough.", "r²SCAN puts the filled d bands of Cu and Au too high, so any transitions from them begin too low, in a true metal by some tenths of an eV.", "The lowest plasmon is taken as the first energy at which ε₁ rises through zero with an ε₂ under 2, or under 5 if that zero is sharp. The strongest peak of energy loss can lie far higher."], "structure": {"cell": {"a": 4.414, "c": 3.554}, "sites": [["Y", "1a", 0, 0, 0], ["Cu", "1d", "1/3", "2/3", 0.5], ["Au", "1f", "2/3", "1/3", 0.5]], "relaxed_in": "r²SCAN", "starting_structure": "a calculated one from the Alexandria database"}, "values": {"unscreened_plasma_energy_of_free_electrons_eV": 5.4, "least_unscreened_plasma_energy_over_polarisations_eV": 4.3, "polarisation_of_plasmon_and_onset": "across c", "lowest_plasmon_eV": 4.74, "interband_onset_eV": null, "width_of_clear_window_above_plasmon_eV": 0.0, "reflectance_percent": {"450 nm": 36, "550 nm": 71, "633 nm": 74, "650 nm": 75}, "permittivity_at_633_nm": {"ε1": -12, "ε2": 9.0}, "dip_in_reflectance": {"wavelength_nm": 460, "reflectance_percent": 35}, "interband_ε2": {"0.5 eV": 73, "0.75 eV": 59, "1 eV": 40, "1.25 eV": 25, "1.5 eV": 18, "2 eV": 8.2, "3 eV": 8.1, "5 eV": 3.3}, "plasmonic_quality_−ε1/ε2_at_633_nm": 1.3, "colour_CIELAB": {"L*": 86, "a*": -3, "b*": 31, "C*": 31}, "sunlight_absorbed_by_an_opaque_piece_percent": 31, "daylight_through_a_10_nm_film_percent": 48, "width_of_hyperbolic_range_eV": 0.0, "absorption_of_a_small_sphere_in_water_um2_per_um3": {"400 to 700 nm": 30, "700 to 1350 nm": 3.9}, "mean_interband_ε2_from_800_to_2500_nm": 41}, "ground_state": {"method": "r²SCAN", "program": "dft", "energy_above_hull_meV_per_atom": 53, "magnetic_order": "none"}, "notes_on_the_results": {"notes": ["The free electrons' plasma energy is 5.40 eV (5.9 across c and 4.3 along c). The plasmon is given for light polarised across c, where the crystal conducts best. That polarisation's ε₁ first rises through zero at 2.65 eV, but with an ε₂ of 5.2 that is too damped to count as a plasmon. The lowest zero that is sharp, or has little loss, is the plasmon at 4.74 eV. By axis, the lowest plasmons are: 4.74 eV (a zero at 2.65 eV is too damped) across c and none under 8 eV (a zero at 2.98 eV is too damped) along c.", "Up to 8 eV, the mean ε₂ of the transitions between bands has local peaks of 73 at 0.5 eV, 8.6 at 3.3 eV and 8.9 at 6.0 eV. For light polarised across c, the ε₂ of the transitions between bands is already over 1 at 0.3 eV, the lowest energy that is looked at, so no onset is given. It is over 1 at the plasmon, so no clear window, in which it would stay under 1, opens there.", "At 633 nm, by axis, ε is −14 + 6.8i across c and −7.5 + 13i along c. Depending on the polarisation, it reflects 81% across c and 61% along c, a contrast of 20 points.", "Between 0.5 and 5 eV, a small sphere of it in water absorbs with its most prominent peak at 4.52 eV, where its cross-section for each volume is 106 μm² per μm³ and ε is −2.0 + 3.4i for the polarisation that absorbs most. The sphere's plasmon needs ε₁ near −3.5 and a small ε₂.", "From 5.34 eV to 5.81 eV, ε₁ is negative for one polarisation and positive for another, and that is the widest of several such stretches. But to count as hyperbolic it has to be larger in size than ε₂ in both, and no such range is 0.05 eV wide. Within that stretch it comes nearest at 5.68 eV, where ε is 1.3 + 6.1i across c and −0.45 + 5.0i along c."]}, "run_times": {"this_property": ["r²SCAN single point with independent-particle optics (3 atoms, 1,200 k-points, 49 bands, k·p interpolation between the k-points): 30 s on 4 vCPUs (AMD EPYC)."]}}